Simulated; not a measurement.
{"material": "Pnnm Ti₂Se(010) on P6₃/mmc Ti(0001)", "family": "joints between two conductors", "design": {"substrate": "Ti", "film": "Ti2Se", "fit": 1}, "method": "One abrupt interface between two stoichiometric slabs in vacuum, at 0 K, with the film strained to the substrate. Indices are on the axes of each space group's standard setting. Each crystal was relaxed beforehand in r²SCAN+rVV10 in VASP. The learned potential PET-MAD ranked its faces and endings, and with D3 chose the arrangement, and but for magnetic metals and some other magnets set the film's thinning and inner displacements and each slab's far face, which DFT holds as they are. r²SCAN+rVV10 in our DFT code (PAW, 480 eV, dipole correction) relaxed up to 6 Å on each side of the interface, and the same atoms of each slab alone, for up to three pairs of endings. The values are those of the pair with the highest work of separation less the cost of its two cuts, which is the potential's less what the bare slabs gain in DFT.", "check_against_measurements": {"summary": "The works were compared with published values for 30 pairs. The 6 pairs of solid elements, whose values rest on estimated surface energies, were 0.27 J/m² off (root mean square), but the 24 of a metal on a carbide, nitride or boride, mostly measured as liquid drops and then raised by 28% (the median by which the solid metals' calculated surface energies exceed their liquids' measured surface tensions), were 1.3 J/m² too high on average, and their differences hardly beat predicting none (1.15 against 1.26 J/m²). The work functions of 41 faces, nearly all of elements, were 0.31 eV off, and 0.11 eV too low on average. Works between other compounds, and the distance, are unchecked. About a fifth of the library was added after this comparison: most of its magnets, ordered alloys and semimetals, every crystal of over 24 atoms, and those with Pr, Nd or a noble gas.", "properties": {"work of separation": {"bar": "missed, with an error in a change of 1.18 J/m², against a bar of 0.45 and 1.44 for predicting no change", "least_change_taken_as_resolved": "1.45 J/m²"}, "contact potential": {"bar": "missed, with an error in a change of 0.41 eV, against a bar of 0.30 and 0.82 for predicting no change", "least_change_taken_as_resolved": "0.45 eV"}}}, "warnings": ["Only those faces of Ti₂Se that have small cells were tried, so it may have one of lower energy.", "Nothing tests how far the two crystals would react in time, or whether this interface could be grown. Other faces, endings or oxygen contents can give very different values."], "substrate": {"formula": "Ti", "space_group": "P6_3/mmc", "lattice_lengths_A": [2.93, 2.93, 4.638], "face": "(0001)", "cells_in_the_ending": 1, "outer_planes_before_relaxing": "Ti, Ti at 2.3 Å", "bare_work_function_eV": 4.68}, "film": {"formula": "Ti2Se", "space_group": "Pnnm", "lattice_lengths_A": [11.706, 14.487, 3.431], "face": "(010)", "cells_in_the_ending": 1, "outer_planes_before_relaxing": "TiSe, Ti at 0.5 Å, Ti at 0.8 Å, TiSe at 1.3 Å", "on_the_relaxed_bare_face": "each element's outermost atom lies at a depth of 0.0 Å for Se and 0.2 Å for Ti", "note": "The lattice lengths are the unstrained crystal's, and the bare levels the strained film's.", "bare_work_function_eV": 3.74}, "fit": "3 cells of Ti₂Se(010) on 16 of Ti(0001), with [001] along [1-100], in 119.0 Å² and 188 atoms; the film is strained by +0.1% and −1.4% in the plane and +0.7% along its normal", "values": {"work_of_separation_J_per_m2": 3.44, "shortest_distance_across_A": 2.4, "contact_potential_eV": -0.94}, "standard_errors": {}, "definitions": {"work_of_separation_J_per_m2": "The energy to part the interface into two relaxed slabs, with the film still strained.", "shortest_distance_across_A": "The shortest distance between an atom of the substrate and one of the film.", "contact_potential_eV": "The film's work function less the substrate's, on the bare faces that join."}, "search": ["the learned potential PET-MAD, with D3's dispersion, relaxed 48 placings of 3 pairs of endings, and has a work of separation of 3.83 J/m² for this one", "Ti ends, before relaxing and in one cell of its face, in Ti, Ti at 2.3 Å", "Ti₂Se ends, before relaxing and in one cell of its face, in TiSe, Ti at 0.5 Å, Ti at 0.8 Å, TiSe at 1.3 Å"], "other_endings": ["in the same DFT with Ti₂Se ending in Se, Ti at 0.6 Å, Ti₂Se at 1.0 Å, Ti at 1.9 Å, which ranks 0.45 J/m² behind: contact potential −0.66 eV and work of separation 3.01 J/m², with a bare work function of 4.02 eV for Ti₂Se and Se–Ti nearest across (its joined cell's furthest atom, of Ti, moved 0.52 Å)", "in the same DFT with Ti₂Se ending in Se, Ti at 0.5 Å, Ti at 1.3 Å, Se at 2.1 Å, which ranks 1.20 J/m² behind: contact potential −1.00 eV and work of separation 2.23 J/m², with a bare work function of 3.68 eV for Ti₂Se and Se–Ti nearest across (its joined cell's furthest atom, of Se, moved 1.63 Å; less sure, for a rearranged joined cell and the start of a reaction or of mixing)"], "bonding": "shortest distance across 2.40 Å (Se–Ti, the film's atom first); contacts within 1.17 times their covalent radii and 0.7 Å of both atoms' shortest: Se–Ti 9.2 per nm² at 2.40–3.00 Å, Ti–Ti 25.2 per nm² at 2.52–3.19 Å", "structure": {"cell_A": [[0.0, 10.15, 0.0], [-11.72, 0.0, 0.0], [0.0, 0.0, 38.4]], "symbols": "Ti Ti Ti Ti Ti Ti Ti Ti Ti Ti Ti Ti Ti Ti Ti Ti Ti Ti Ti Ti Ti Ti Ti Ti Ti Ti Ti Ti Ti Ti Ti Ti Ti Ti Ti Ti Ti Ti Ti Ti Ti Ti Ti Ti Ti Ti Ti Ti Ti Ti Ti Ti Ti Ti Ti Ti Ti Ti Ti Ti Ti Ti Ti Ti Ti Ti Ti Ti Ti Ti Ti Ti Ti Ti Ti Ti Ti Ti Ti Ti Se Ti Se Ti Ti Ti Ti Ti Ti Se Ti Se Ti Se Ti Ti Se Ti Se Ti Se Ti Ti Ti Ti Ti Ti Se Ti Se Ti Se Ti Ti Se Ti Se Ti Se Ti Ti Ti Ti Ti Ti Se Ti Se Ti Se Ti Ti Se Ti Se Ti Se Ti Ti Ti Ti Ti Ti Se Ti Se Ti Se Ti Ti Se Ti Se Ti Se Ti Ti Ti Ti Ti Ti Se Ti Se Ti Se Ti Ti Se Ti Se Ti Se Ti Ti Ti Ti Ti Ti Se Ti Se Ti Se Ti Ti Se Ti", "substrate_atoms": 80, "positions_from_the_learned_potential_A": [[-7.33, 0.85, 6.9], [-8.79, 1.69, 9.07], [-7.32, 0.85, 11.43], [-8.84, 1.67, 13.77], [-7.73, 0.66, 16.02], [-8.8, 3.38, 6.9], [-10.26, 4.23, 9.07], [-8.79, 3.38, 11.43], [-10.38, 4.16, 13.6], [-8.8, 3.7, 15.77], [-4.4, 0.85, 6.9], [-5.86, 1.69, 9.07], [-4.39, 0.85, 11.43], [-5.91, 1.54, 13.73], [-4.46, 0.83, 16.04], [-5.87, 3.38, 6.9], [-7.32, 4.23, 9.07], [-5.86, 3.38, 11.43], [-7.35, 4.21, 13.62], [-6.14, 3.1, 15.86], [-7.33, 5.92, 6.9], [-8.79, 6.77, 9.07], [-7.32, 5.92, 11.43], [-8.64, 6.71, 13.6], [-6.95, 5.76, 16.07], [-8.8, 8.46, 6.9], [-10.26, 9.3, 9.07], [-8.79, 8.46, 11.43], [-10.22, 9.27, 13.92], [-8.55, 8.03, 15.87], [-1.47, 0.85, 6.9], [-2.93, 1.69, 9.07], [-1.46, 0.85, 11.43], [-2.96, 1.7, 13.81], [-1.54, 0.89, 16.21], [-2.94, 3.38, 6.9], [-4.39, 4.23, 9.07], [-2.93, 3.38, 11.43], [-4.36, 4.17, 13.87], [-2.76, 3.27, 16.33], [-4.4, 5.92, 6.9], [-5.86, 6.77, 9.07], [-4.39, 5.92, 11.43], [-5.82, 6.69, 13.7], [-4.14, 6.04, 15.89], [-5.87, 8.46, 6.9], [-7.32, 9.3, 9.07], [-5.86, 8.46, 11.43], [-7.35, 9.31, 13.61], [-5.89, 8.54, 15.77], [-10.26, 0.85, 6.9], [-11.72, 1.69, 9.07], [-10.26, 0.85, 11.43], [-0.05, 1.74, 13.85], [-10.61, 0.81, 16.28], [-0.01, 3.38, 6.9], [-1.46, 4.23, 9.07], [-0.0, 3.38, 11.43], [-1.49, 4.24, 13.86], [-11.51, 3.57, 16.36], [-1.47, 5.92, 6.9], [-2.93, 6.77, 9.07], [-1.46, 5.92, 11.43], [-2.89, 6.84, 13.69], [-1.51, 5.93, 15.95], [-2.94, 8.46, 6.9], [-4.39, 9.3, 9.07], [-2.93, 8.46, 11.43], [-4.25, 9.29, 13.77], [-2.74, 8.54, 16.31], [-10.26, 5.92, 6.9], [-11.72, 6.77, 9.07], [-10.26, 5.92, 11.43], [-0.08, 6.89, 13.67], [-10.35, 5.9, 15.5], [-0.01, 8.46, 6.9], [-1.46, 9.3, 9.07], [-11.72, 8.46, 11.43], [-1.34, 9.35, 13.91], [-11.51, 8.16, 16.4], [-1.85, 0.81, 31.5], [-11.21, 0.81, 30.59], [-8.54, 0.8, 30.63], [-6.53, 9.26, 30.43], [-4.19, 0.8, 30.38], [-1.45, 9.26, 29.58], [-9.74, 9.26, 29.01], [-6.96, 0.8, 28.28], [-4.62, 9.26, 28.28], [-2.75, 0.8, 28.07], [-0.08, 0.8, 27.74], [-9.26, 0.8, 27.13], [-1.97, 9.26, 26.35], [-6.39, 9.26, 26.36], [-4.51, 0.8, 25.89], [-10.37, 9.26, 25.55], [-0.53, 0.81, 25.07], [-7.83, 0.8, 25.07], [-3.41, 9.25, 24.26], [-5.94, 9.26, 23.67], [-8.58, 9.26, 23.31], [-10.45, 0.81, 23.19], [-1.08, 9.26, 23.15], [-3.9, 0.8, 22.35], [-7.22, 0.8, 21.85], [-10.13, 9.26, 21.02], [-0.74, 0.8, 20.99], [-2.61, 9.27, 20.78], [-5.23, 9.26, 20.53], [-7.77, 9.28, 20.0], [-3.18, 0.81, 18.84], [-10.68, 0.82, 19.13], [-0.87, 9.36, 18.63], [-6.52, 0.81, 18.47], [-4.77, 9.18, 17.92], [-9.19, 9.32, 17.96], [-1.85, 7.57, 31.5], [-11.21, 7.58, 30.59], [-8.54, 7.57, 30.63], [-6.53, 5.88, 30.43], [-4.19, 7.57, 30.38], [-1.45, 5.88, 29.58], [-9.74, 5.88, 29.01], [-6.96, 7.57, 28.28], [-4.62, 5.88, 28.28], [-2.75, 7.57, 28.07], [-0.08, 7.57, 27.74], [-9.26, 7.57, 27.13], [-1.97, 5.88, 26.35], [-6.39, 5.88, 26.36], [-4.51, 7.57, 25.89], [-10.37, 5.88, 25.55], [-0.53, 7.58, 25.07], [-7.83, 7.57, 25.07], [-3.41, 5.87, 24.26], [-5.94, 5.88, 23.67], [-8.58, 5.88, 23.31], [-10.45, 7.57, 23.19], [-1.08, 5.88, 23.15], [-3.91, 7.58, 22.36], [-7.26, 7.57, 21.82], [-10.17, 5.88, 21.0], [-0.75, 7.57, 20.97], [-2.6, 5.89, 20.88], [-5.28, 5.88, 20.64], [-7.86, 5.89, 19.96], [-3.24, 7.49, 19.0], [-10.76, 7.61, 19.05], [-0.87, 5.87, 18.56], [-6.8, 7.61, 18.35], [-5.03, 5.86, 18.12], [-9.28, 5.89, 17.83], [-1.85, 4.19, 31.5], [-11.21, 4.19, 30.59], [-8.54, 4.19, 30.63], [-6.53, 2.49, 30.43], [-4.19, 4.18, 30.38], [-1.45, 2.5, 29.58], [-9.74, 2.5, 29.01], [-6.96, 4.18, 28.28], [-4.62, 2.49, 28.28], [-2.75, 4.19, 28.07], [-0.08, 4.19, 27.74], [-9.26, 4.19, 27.13], [-1.97, 2.5, 26.35], [-6.39, 2.49, 26.36], [-4.51, 4.19, 25.89], [-10.37, 2.49, 25.55], [-0.53, 4.19, 25.07], [-7.83, 4.18, 25.07], [-3.41, 2.48, 24.26], [-5.94, 2.5, 23.67], [-8.58, 2.49, 23.31], [-10.45, 4.19, 23.19], [-1.08, 2.5, 23.15], [-3.9, 4.17, 22.36], [-7.27, 4.19, 21.82], [-10.13, 2.51, 21.02], [-0.74, 4.19, 20.96], [-2.61, 2.49, 20.79], [-5.23, 2.49, 20.53], [-7.78, 2.46, 20.02], [-3.25, 4.27, 19.04], [-10.74, 4.14, 19.02], [-0.87, 2.41, 18.63], [-6.79, 4.13, 18.44], [-4.76, 2.6, 17.92], [-9.12, 2.41, 17.93]], "relaxed_positions_A": [[-7.33, 0.85, 6.9], [-8.79, 1.69, 9.07], [-7.32, 0.85, 11.43], [-8.82, 1.68, 13.77], [-7.63, 0.69, 16.05], [-8.8, 3.38, 6.9], [-10.26, 4.23, 9.07], [-8.79, 3.38, 11.43], [-10.38, 4.17, 13.59], [-8.78, 3.7, 15.78], [-4.4, 0.85, 6.9], [-5.86, 1.69, 9.07], [-4.39, 0.85, 11.43], [-5.9, 1.57, 13.72], [-4.46, 0.85, 16.03], [-5.87, 3.38, 6.9], [-7.32, 4.23, 9.07], [-5.86, 3.38, 11.43], [-7.37, 4.24, 13.61], [-6.09, 3.18, 15.86], [-7.33, 5.92, 6.9], [-8.79, 6.77, 9.07], [-7.32, 5.92, 11.43], [-8.64, 6.74, 13.61], [-7.02, 5.81, 16.07], [-8.8, 8.46, 6.9], [-10.26, 9.3, 9.07], [-8.79, 8.46, 11.43], [-10.26, 9.28, 13.84], [-8.6, 8.11, 15.85], [-1.47, 0.85, 6.9], [-2.93, 1.69, 9.07], [-1.46, 0.85, 11.43], [-2.96, 1.72, 13.8], [-1.54, 0.9, 16.22], [-2.94, 3.38, 6.9], [-4.39, 4.23, 9.07], [-2.93, 3.38, 11.43], [-4.32, 4.2, 13.87], [-2.76, 3.3, 16.33], [-4.4, 5.92, 6.9], [-5.86, 6.77, 9.07], [-4.39, 5.92, 11.43], [-5.81, 6.66, 13.71], [-4.14, 6.03, 15.95], [-5.87, 8.46, 6.9], [-7.32, 9.3, 9.07], [-5.86, 8.46, 11.43], [-7.35, 9.35, 13.63], [-5.89, 8.51, 15.77], [-10.26, 0.85, 6.9], [-11.72, 1.69, 9.07], [-10.26, 0.85, 11.43], [-0.05, 1.74, 13.81], [-10.49, 0.83, 16.19], [-0.01, 3.38, 6.9], [-1.46, 4.23, 9.07], [0.0, 3.38, 11.43], [-1.49, 4.21, 13.88], [-11.52, 3.56, 16.26], [-1.47, 5.92, 6.9], [-2.93, 6.77, 9.07], [-1.46, 5.92, 11.43], [-2.91, 6.86, 13.73], [-1.49, 5.94, 15.94], [-2.94, 8.46, 6.9], [-4.39, 9.3, 9.07], [-2.93, 8.46, 11.43], [-4.26, 9.32, 13.76], [-2.74, 8.57, 16.32], [-10.26, 5.92, 6.9], [-11.72, 6.77, 9.07], [-10.26, 5.92, 11.43], [-0.06, 6.88, 13.67], [-10.31, 5.92, 15.52], [-0.01, 8.46, 6.9], [-1.46, 9.3, 9.07], [-11.72, 8.46, 11.43], [-1.39, 9.34, 13.88], [-11.57, 8.27, 16.26], [-1.84, 0.82, 31.57], [-11.19, 0.83, 30.66], [-8.53, 0.82, 30.7], [-6.52, 9.28, 30.5], [-4.17, 0.82, 30.45], [-1.44, 9.28, 29.65], [-9.73, 9.28, 29.08], [-6.94, 0.82, 28.35], [-4.6, 9.28, 28.35], [-2.73, 0.82, 28.14], [-0.06, 0.82, 27.81], [-9.24, 0.82, 27.2], [-1.96, 9.28, 26.42], [-6.37, 9.28, 26.43], [-4.5, 0.82, 25.96], [-10.36, 9.28, 25.62], [-0.51, 0.83, 25.14], [-7.81, 0.82, 25.14], [-3.39, 9.27, 24.33], [-5.93, 9.28, 23.74], [-8.56, 9.28, 23.38], [-10.43, 0.82, 23.26], [-1.06, 9.28, 23.22], [-3.85, 0.81, 22.4], [-7.23, 0.81, 21.91], [-10.13, 9.29, 21.08], [-0.73, 0.82, 21.02], [-2.6, 9.28, 20.79], [-5.22, 9.28, 20.55], [-7.77, 9.31, 20.03], [-3.14, 0.83, 18.82], [-10.67, 0.83, 19.17], [-0.87, 9.39, 18.6], [-6.49, 0.83, 18.49], [-4.74, 9.2, 17.93], [-9.21, 9.31, 17.98], [-1.84, 7.59, 31.57], [-11.19, 7.59, 30.66], [-8.53, 7.59, 30.7], [-6.52, 5.9, 30.5], [-4.17, 7.59, 30.45], [-1.44, 5.9, 29.65], [-9.73, 5.9, 29.08], [-6.94, 7.59, 28.35], [-4.6, 5.9, 28.35], [-2.73, 7.59, 28.14], [-0.06, 7.59, 27.81], [-9.24, 7.59, 27.2], [-1.96, 5.9, 26.42], [-6.37, 5.89, 26.43], [-4.5, 7.59, 25.96], [-10.36, 5.9, 25.62], [-0.51, 7.59, 25.14], [-7.81, 7.58, 25.14], [-3.39, 5.89, 24.33], [-5.93, 5.9, 23.74], [-8.56, 5.89, 23.38], [-10.43, 7.59, 23.26], [-1.06, 5.9, 23.22], [-3.86, 7.6, 22.42], [-7.27, 7.59, 21.87], [-10.18, 5.9, 21.08], [-0.72, 7.6, 21.01], [-2.58, 5.9, 20.93], [-5.27, 5.9, 20.68], [-7.87, 5.91, 20.01], [-3.23, 7.48, 19.03], [-10.76, 7.62, 19.08], [-0.87, 5.89, 18.57], [-6.82, 7.65, 18.36], [-5.07, 5.88, 18.16], [-9.31, 5.9, 17.87], [-1.84, 4.21, 31.57], [-11.19, 4.21, 30.66], [-8.53, 4.21, 30.7], [-6.52, 2.51, 30.5], [-4.17, 4.2, 30.45], [-1.44, 2.52, 29.65], [-9.73, 2.51, 29.08], [-6.94, 4.2, 28.35], [-4.6, 2.51, 28.35], [-2.73, 4.2, 28.14], [-0.06, 4.21, 27.81], [-9.24, 4.21, 27.2], [-1.96, 2.52, 26.42], [-6.37, 2.51, 26.43], [-4.5, 4.2, 25.96], [-10.36, 2.51, 25.62], [-0.51, 4.21, 25.14], [-7.81, 4.2, 25.14], [-3.39, 2.5, 24.33], [-5.93, 2.52, 23.74], [-8.56, 2.51, 23.38], [-10.43, 4.21, 23.26], [-1.06, 2.52, 23.22], [-3.87, 4.19, 22.43], [-7.27, 4.2, 21.87], [-10.13, 2.5, 21.08], [-0.72, 4.2, 21.0], [-2.6, 2.51, 20.8], [-5.22, 2.51, 20.56], [-7.77, 2.47, 20.06], [-3.24, 4.32, 19.07], [-10.74, 4.15, 19.05], [-0.87, 2.42, 18.6], [-6.81, 4.14, 18.44], [-4.74, 2.63, 17.93], [-9.13, 2.44, 17.95]], "largest_force_eV_per_A": 0.045}, "run_times": ["structure search with the learned potential PET-MAD and D3 (188 atoms): 395 s on 16 vCPUs (AMD EPYC).", "r²SCAN+rVV10 relaxation of a slab in our DFT code, 7 runs (80 to 188 atoms): 135 to 3,686 s each on 16 vCPUs (Intel Xeon).", "r²SCAN+rVV10 single point of a slab in our DFT code, 3 runs (188 atoms): 416 to 558 s each on 60 vCPUs (AMD EPYC).", "r²SCAN+rVV10 single point of a slab in our DFT code, 4 runs (80 to 108 atoms): 237 to 389 s each on 16 vCPUs (Intel Xeon)."]}